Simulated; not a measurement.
{"formula": "V0.75Lu0.25B2", "space_group": "P6/mmm", "property": "random alloy", "of": {"alloy": "V1-xLuxB2", "x": 0.25}, "method": {"name": "r²SCAN on a special quasirandom cell of 60 atoms, at 0 K and without the entropy of mixing", "program": "The DFT code, and icet 4.0 for the arrangement", "known_error": "We have no test on such alloys, and in our tests on eight alloys of two metals, the mixing energy missed the measured or fitted one by 17 meV per atom on average, and by 48 in Cu–Au."}, "notes": ["Neither end member was found to have moments, and the cell was calculated without spin.", "The distances are means over each shared site's 12 nearest atoms.", "The formation energy is relative to hcp Lu (ferromagnetic in r²SCAN, unlike the real metal; the moments lower that metal by about 25 meV per Lu atom), bcc V and α-rhombohedral B."], "structure": {"cell": {"a": 3.036, "c": 3.199}, "sites": [[{"V": 0.75, "Lu": 0.25}, "1a", 0, 0, 0], ["B", "2d", "1/3", "2/3", 0.5]], "relaxed_in": "r²SCAN", "starting_structure": "one between the relaxed VB2 and LuB2, both begun in the structure of VB2, which is a measured one from the Crystallography Open Database"}, "values": {"mixing_energy_meV_per_atom": 54.3, "interaction_parameter_eV_per_shared_site": 0.868, "formation_energy_eV_per_atom": -0.718, "density_g_per_cm3": 6.73, "volume_Å3_per_atom": 8.51, "volume_above_vegards_law_percent": -0.2, "mean_nearest_neighbour_distances_Å": {"V–B": 2.36, "Lu–B": 2.42}}, "ground_state": {"method": "r²SCAN", "program": "dft", "energy_above_hull_meV_per_atom": 69}, "notes_on_the_results": {"notes": ["Among measured and predicted phases the hull is of VB2 (P6/mmm) and LuVB4 (Pbam), and lies 15 meV per atom below the end members in this structure, from which the mixing energy is taken.", "The mixing energy takes the end members on the cell's own k-points, and would be 54.2 meV per atom with them on their usual meshes. In our tests on small cells of metals, the k-points left errors of up to 4 meV per atom in the mixing energy.", "The structure is the supercell's average, in VB2's symmetry, and the atoms lie up to 0.15 Å from its sites. A learned potential took the relaxation's first steps, and DFT finished it."]}, "run_times": {"this_property": ["r²SCAN single point, 9 runs: from 3 s (3 atoms, 8×8×8 k-mesh, spin-polarised) to 17 s (3 atoms, 3,600 k-points) on 4 vCPUs, summing to 50 s.", "r²SCAN relaxation, 2 runs (3 atoms): 6 s (1,764 k-points, 6 steps) and 13 s (22×22×22 k-mesh, 5 steps) on 4 vCPUs (Intel Xeon).", "r²SCAN single point with band energies (3 atoms, 13×13×13 k-mesh, bands at 632 k-points): 5 s on 4 vCPUs (AMD EPYC).", "The learned potential PET-MAD, first guess at the structure, which DFT may not use (3 atoms): 12 s on 4 vCPUs (AMD EPYC).", "r²SCAN single point, 5 runs (3 atoms): from 5 s to 6 s (both of those: 1,210 k-points, spin-polarised, light settings) on 4 vCPUs, summing to 28 s.", "r²SCAN single point, 2 runs: 13 s (3 atoms, 3,600 k-points) and 2.1 min (60 atoms, 180 k-points) on 16 vCPUs (AMD EPYC).", "r²SCAN relaxation, 3 runs (3 atoms): from 4 s (648 k-points, 2 steps) to 7 s (8×8×8 k-mesh, 6 steps) on 4 vCPUs (AMD EPYC), summing to 18 s.", "r²SCAN relaxation, 2 runs: 8 s (3 atoms, 7,938 k-points, 4 steps) and 2.0 min (60 atoms, 100 k-points, 5 steps) on 16 vCPUs (AMD EPYC).", "r²SCAN single point with band energies (3 atoms, 1,584 k-points, bands at 448 k-points): 6 s on 4 vCPUs (AMD EPYC).", "The learned potential PET-MAD, relaxations of the shaken end members, with the choice of their supercell (60 atoms): 56 s on 4 vCPUs (AMD EPYC).", "icet and the learned potential PET-MAD, search for a special quasirandom structure, and its relaxation to start DFT from (60 atoms): 2.1 min on 4 vCPUs (AMD EPYC).", "Together these used 93 vCPU-minutes.", "Its runs, timed or not, include those on its pure end members."]}}